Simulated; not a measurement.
{"formula": "LaCuGa11", "space_group": "C2/m", "property": "optical response and colour of a metal", "method": {"name": "r²SCAN", "program": "dft", "known_error": "In our tests on 21 metals, its reflectance near 633 nm missed the measured one by 4 percentage points in the median, but by 19 to 28 in copper, TiN and AuAl₂, and in an earlier test by 38 in VN."}, "notes": ["The spectrum is that of independent particles, without local fields or spin–orbit coupling. The free electrons' damping isn't calculated, but taken as 0.1 eV. The transitions between bands are smeared by 0.1 eV, and their lifetimes, which would smooth peaks and dips, are left out.", "A reflectance is a flat surface's at normal incidence, and the colour is that of its mirror reflection in daylight. They and ε are means over polarisations. The film is free-standing and has that mean ε, and the sunlight is AM1.5G. The sphere is far smaller than the wavelength, and a value for a range is a mean over photon energy.", "r²SCAN misplaces the f levels of La, so the transitions from or to them are unreliable.", "The lowest plasmon is taken as the first energy at which ε₁ rises through zero with an ε₂ under 2, or under 5 if that zero is sharp. The strongest peak of energy loss can lie far higher. Over 8 eV ε₁ often grazes zero, so the plasmon can be many eV wide, and another zero could have counted. Its energy hasn't been tested against measurement."], "values": {"unscreened_plasma_energy_of_free_electrons_eV": 5.92, "least_unscreened_plasma_energy_over_polarisations_eV": 5.27, "polarisation_of_plasmon_and_onset": "in the direction in which the crystal conducts best", "lowest_plasmon_eV": 13.36, "interband_onset_eV": null, "reflectance_percent": {"450 nm": 79, "550 nm": 80, "633 nm": 81, "650 nm": 81}, "permittivity_at_633_nm": {"ε1": -34, "ε2": 34}, "interband_ε2": {"0.5 eV": 183, "0.75 eV": 136, "1 eV": 103, "1.25 eV": 74, "1.5 eV": 57, "2 eV": 32, "3 eV": 14, "5 eV": 3.7}, "plasmonic_quality_−ε1/ε2_at_633_nm": 1.0, "colour_CIELAB": {"L*": 91, "a*": 1, "b*": 1, "C*": 1}, "sunlight_absorbed_by_an_opaque_piece_percent": 19, "daylight_through_a_10_nm_film_percent": 10, "width_of_hyperbolic_range_eV": 0.0, "absorption_of_a_small_sphere_in_water_um2_per_um3": {"400 to 700 nm": 6.0, "700 to 1350 nm": 1.6}, "mean_interband_ε2_from_800_to_2500_nm": 105}, "structure": {"cell": {"a": 5.235, "b": 12.2, "c": 7.726, "beta": 105.99}, "sites": [["La", "2a", 0, 0, 0], ["Cu", "2d", 0, 0.5, 0.5], ["Ga", "2c", 0, 0, 0.5], ["Ga", "4e", 0.25, 0.25, 0], ["Ga", "8j", 0.1207, 0.3902, 0.2368], ["Ga", "8j", 0.2085, 0.1742, 0.3671]], "relaxed_in": "r²SCAN", "starting_structure": "a calculated one from the Alexandria database"}, "ground_state": {"method": "r²SCAN", "program": "dft", "energy_above_hull_meV_per_atom": 148, "magnetic_order": "none"}, "notes_on_the_results": {"notes": ["The free electrons' plasma energy is 5.92 eV (6.3 at 40° from c, 6.2 at 24° from a and 5.3 along b). The plasmon is given for light polarised in the direction in which the crystal conducts best. With the transitions between bands, the lowest plasmon lies at 13.36 eV, where that polarisation's ε₁ rises through zero and ε₂, with the free electrons' part, is 0.20.", "For light polarised in the direction in which the crystal conducts best, the ε₂ of the transitions between bands is already over 1 at 0.3 eV, the lowest energy that is looked at, so no onset is given. A clear window, in which it stays under 1 just above the plasmon, is looked for only where the plasmon lies under 5 eV.", "At 633 nm, depending on the polarisation, the reflectance runs from 78 to 83%, a contrast of 5 points.", "The absorption of a small sphere of it in water has no strong, clear peak between 0.5 and 5 eV, but rises to 53 μm² per μm³ by 5 eV. The sphere's plasmon needs ε₁ near −3.5 and a small ε₂."]}, "run_times": {"this_property": ["r²SCAN single point with independent-particle optics (13 atoms, 324 k-points, 171 bands, k·p interpolation between the k-points): 56 s on 16 vCPUs (AMD EPYC)."]}}